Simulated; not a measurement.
{"formula": "CaNiCu2", "space_group": "R-3m", "property": "electron–phonon coupling and superconductivity", "method": {"name": "Harmonic phonons and their coupling to the electrons by linear response in r²SCAN, without spin–orbit coupling, and then the isotropic Eliashberg equations, with an assumed μ* of 0.13, the conventional value (arXiv:cond-mat/9604124), which we take at the phonons' root mean square energy", "program": "dft", "known_error": "In our tests on 39 superconductors it gave 0.3 to 5.5 times the measured transition temperature, and typically 1.3 times, on 20 its λ was typically 1.5 times the value inferred from experiment, and a few metals that hardly superconduct, or don't, got transitions of up to 12 K."}, "notes": ["The mesh of phonons stands for a supercell 14 Å wide. The electrons' smearing of 0.4 eV, with which the phonons were calculated, can hide a weak charge-density wave. For the sums over the Fermi surface, the phonons and their coupling were interpolated onto a much denser mesh.", "With an eighth of the points on the mesh for the Fermi surface, λ comes out within 1%. The full mesh's density of states is within 3% of the converged one. The phonons' own mesh wasn't refined. At q = (0, 0, 1.5) and q = (0.5, 0, 0.5) in the reciprocal axes of the cell that is given, where a distortion would double the primitive cell, the phonons are merely interpolated, so an instability there could be missed.", "A transition temperature of zero means that none was found down to 0.1 K."], "caution": "Some of these results are doubtful; see the notes after them.", "values": {"electron_phonon_coupling_lambda": 0.21, "lambda_by_the_element_that_moves": {"Ca": 0.04, "Ni": 0.07, "Cu": 0.1}, "three_lowest_branches_share_of_lambda_percent": 29, "most_strongly_coupled_share_of_the_zone_that_gives_half_of_lambda_percent": 47, "superconducting_temperature_K": 0.0, "superconducting_temperature_at_other_mu_star_K": {"0.10": 0, "0.16": 0}, "superconducting_temperature_anisotropic_K": 0.0, "sommerfeld_coefficient_with_phonon_enhancement_mJ_per_K2_per_mol_of_formula_units": 4.7, "states_of_both_spins_at_fermi_level_per_eV_per_atom": 0.41, "plasma_energy_eV": 4.0, "root_mean_square_fermi_speed_1e6_m_per_s": 0.48, "coupling_weighted_logarithmic_mean_phonon_energy_meV": 14, "coupling_weighted_root_mean_square_phonon_energy_meV": 17, "lambda_times_mean_square_phonon_energy_meV2": 58, "phonon_energy_below_which_half_of_lambda_lies_meV": 14, "highest_phonon_energy_meV": 33}, "structure": {"cell": {"a": 5.061, "c": 24.57}, "sites": [["Ca", "3a", 0, 0, 0], ["Ca", "6c", 0, 0, 0.1411], ["Ni", "3b", 0, 0, 0.5], ["Ni", "6c", 0, 0, 0.3322], ["Cu", "18h", 0.1657, 0.8343, 0.4135]], "relaxed_in": "r²SCAN", "starting_structure": "a calculated one from the Open Quantum Materials Database"}, "ground_state": {"method": "r²SCAN", "program": "dft", "energy_above_hull_meV_per_atom": 18, "magnetic_order": "none"}, "notes_on_the_results": {"notes": ["The density of states is averaged over much less than 0.1 eV, and a mean over that range differs from it."]}, "run_times": {"this_property": ["r²SCAN single point, 2 runs (12 atoms): 6 s (49 k-points) and 51 s (500 k-points) on 4 vCPUs (Intel Xeon).", "r²SCAN relaxation (12 atoms, 242 k-points, 3 steps): 11 s on 16 vCPUs (Intel Xeon).", "r²SCAN DFPT electron–phonon coupling with its ground state, Boltzmann resistivity and Eliashberg equations (12 atoms, 128 k-points, 16-point q-mesh, 3,456-point fine k- and q-mesh): 24 min on 60 vCPUs (Intel Xeon).", "Together these used 24 vCPU-hours."]}}